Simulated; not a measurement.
{"formula": "Ba5Pd2Ga", "space_group": "I4/mcm", "property": "magnetic moments under pressure", "method": {"name": "r²SCAN, from cells of slightly less and more volume with the shape and atoms relaxed, at 0 K", "program": "dft", "known_error": "In our tests of r²SCAN on three strongly magnetic metals, the net moment's fall with pressure was within 12% of the measured one in two of them, but three times too small in YFe₂, and in 29 crystals whose d ln m/d ln V was 1 or more, another meta-GGA found no magnetic order in half, and typically differed by a factor of two in the rest."}, "caution": "The crystal's structure or ground state is in some doubt; see the notes after the results.", "structure": {"cell": {"a": 8.598, "c": 15.98}, "sites": [["Ba", "4c", 0, 0, 0], ["Ba", "16l", 0.174, 0.674, 0.1385], ["Pd", "8h", 0.384, 0.884, 0], ["Ga", "4a", 0, 0, 0.25]], "relaxed_in": "r²SCAN", "starting_structure": "a guess, made by putting other elements into another crystal's structure, and relaxing or resizing it with learned potentials"}, "values": {"log_moment_slope_with_log_volume": 0.44, "hydrostatic_bulk_modulus_GPa": 23.0}, "ground_state": {"method": "r²SCAN", "program": "dft", "energy_above_hull_meV_per_atom": 21, "magnetic_order": "ferromagnetic", "kind_of_order_is_decided_in_this_method": false}, "notes_on_the_results": {"notes": ["With 2% less and more volume (steps of 0.02 in ln V), and the shape and atoms relaxed, in the same magnetic order, the pressure changes by +0.48 and −0.44 GPa, which is a bulk modulus of 23.0 GPa. Each 1% of volume changes a by 0.30% and c by 0.39%.", "The integral of the spin density's size, which is 0.08 μB per atom, changes by −1.09% when squeezed and by +0.66% when stretched, so d ln m/d ln V is 0.44. The net moment changes by +0.020 and −0.023 μB per formula unit.", "The remaining notes are on the crystal's structure and ground state.", "The magnetic order is undecided, since a rougher run with opposed spins, which are slight within the atomic spheres, ended near or below parallel spins and wasn't followed up. DFT often gives a metal weak moments that the real one lacks, so this one's may not be real."]}, "run_times": {"this_property": ["r²SCAN relaxation in a fixed cell, 5 runs (16 atoms, 144 k-points, spin-polarised): from 40 s to 89 s (both of those: 3 steps) on 16 vCPUs, summing to 4.4 min."]}}